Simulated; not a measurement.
{"formula": "MgHfFe4", "space_group": "F-43m", "property": "magnetocrystalline anisotropy and orbital moments", "method": {"name": "r²SCAN with spin–orbit coupling, by second variation with a local stand-in for r²SCAN's exchange–correlation kernel in the spins' response", "program": "dft", "known_error": "We haven't tested its orbital moments against measurements."}, "notes": ["Orbital moments are means over a site's atoms, within atomic spheres, in second variation, and positive where parallel to the atom's spin.", "The finest k-mesh has 432 points, with 59 empty bands and a smearing of 0.1 eV.", "The remaining notes are on the crystal's structure and ground state.", "r²SCAN puts the magnetic metals Cr, Fe and Co too low in energy beside many of their compounds, so one that has been made can seem unstable, most of all where that element is among its competing phases.", "r²SCAN can give a metal moments that are too large, or that the real one lacks, and can choose the wrong order."], "values": {"anisotropy_constant_MJ_per_m3": null, "spin_magnetisation_T": 1.11, "orbital_moments_μB": {"spins along a": {"Hf": -0.046, "Fe": 0.05}}}, "structure": {"cell": {"a": 6.99}, "sites": [["Mg", "4a", 0, 0, 0], ["Hf", "4c", 0.25, 0.25, 0.25], ["Fe", "16e", 0.624, 0.624, 0.624]], "relaxed_in": "r²SCAN", "starting_structure": "a calculated one from the Alexandria database"}, "ground_state": {"method": "r²SCAN", "program": "dft", "energy_above_hull_meV_per_atom": 96, "magnetic_order": "ferrimagnetic"}, "notes_on_the_results": {"notes": ["Spin–orbit coupling is added to the collinear state by second variation. In r²SCAN the spin moments within atomic spheres are Mg −0.17, Hf −0.63, Fe 2.49 μB.", "The crystal and its order are cubic, so to second order in the coupling no direction is favoured. The fourth-order constant that is left isn't calculated. In a metal it is usually some hundredths of a MJ/m³, but can be much more where an atom has a large orbital moment."]}, "run_times": {"this_property": ["r²SCAN single point with force-theorem magnetic anisotropy (6 atoms, 432 k-points, spin-polarised): 85 s on 4 vCPUs (Intel Xeon)."]}}